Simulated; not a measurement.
{"formula": "Cs2NaTiF6", "space_group": "C2/m", "property": "a calculation that gave no result", "of": {"calculation": "magnetocrystalline anisotropy", "settings": {"functional": "r2SCAN", "self-consistent": false}}, "method": {"name": "magnetocrystalline anisotropy, for the crystal as relaxed in r²SCAN+U (U = 1.4 eV on Ti)", "program": "dft"}, "notes": ["The remaining notes are on the crystal's structure and ground state.", "In our tests on five chlorides and bromides, the gap in r²SCAN with a U was up to 1.5 eV too narrow. We have tested no fluoride, whose gap may be several eV too narrow.", "r²SCAN+U can choose the wrong magnetic order, or give one to a crystal that really has none.", "A U can give moments to a compound with one d electron that really has none, as it does the metal SrVO₃, and VO₂, whose ions really pair.", "With a U, an order of the d orbitals can distort a crystal far more than it really does."], "caution": "The crystal's structure or ground state is in some doubt; see the notes after the results.", "structure": {"cell": {"a": 10.914, "b": 6.316, "c": 10.804, "beta": 109.77}, "sites": [["Cs", "4i", 0.1311, 0, 0.3817], ["Cs", "4i", 0.2797, 0, 0.8464], ["Na", "4i", 0.406, 0, 0.2096], ["Ti", "2a", 0, 0, 0], ["Ti", "2d", 0, 0.5, 0.5], ["F", "4i", 0.1903, 0, 0.1109], ["F", "4i", 0.3935, 0, 0.6194], ["F", "8j", 0.037, 0.2274, 0.8918], ["F", "8j", 0.1073, 0.28, 0.6159]], "relaxed_in": "r²SCAN+U (U = 1.4 eV on Ti)", "starting_structure": "a calculated one from the Materials Project"}, "ground_state": {"method": "r²SCAN+U", "program": "dft", "energy_above_hull_meV_per_atom": 0, "magnetic_order": "ferromagnetic", "kind_of_order_is_decided_in_this_method": false}, "notes_on_the_results": {"notes": ["The anisotropy is not settled, since second variation couldn't be solved, and self-consistent runs alone aren't made for an order of so low a symmetry. The finest k-mesh has 63 points, with a smearing of 0.05 eV.", "The remaining notes are on the crystal's structure and ground state.", "The crystal's relaxation began in space group R-3m with 20 atoms in the primitive cell, and didn't keep that symmetry.", "The magnetic order is undecided, since the lowest states are too close to rank with confidence."]}, "run_times": {"this_calculation": ["r²SCAN single point with force-theorem magnetic anisotropy, stopped by an error (20 atoms, 30 k-points, spin-polarised): 39 s on 16 vCPUs (AMD EPYC).", "r²SCAN single point (20 atoms, 30 k-points, spin-polarised): 58 s on 4 vCPUs (AMD EPYC).", "r²SCAN single point (20 atoms, 63 k-points, spin-polarised): 24 s on 16 vCPUs (AMD EPYC).", "pymatgen, Ewald sums of magnetic dipoles: 1 s on 4 vCPUs (AMD EPYC).", "Together these used 21 vCPU-minutes."]}}